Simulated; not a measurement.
{"formula": "AgCd2GaS4", "space_group": "I-42m", "property": "shifts of the vibrations at Γ with pressure", "method": {"name": "harmonic modes at Γ, from force constants by perturbation theory in r²SCAN, in cells with 2% less and more volume, with the shape and atoms relaxed", "program": "The DFT code, with our own scripts for the modes and their slopes", "known_error": "In our tests on 14 insulators without moments, half of 62 measured slopes, all under 10 cm⁻¹ per GPa, were met within 0.4, and nine in ten within 1.1."}, "notes": ["A Grüneisen parameter is −d ln ν/d ln V, and a slope is that times the frequency over the bulk modulus, both at zero pressure and 0 K.", "Under 50 cm⁻¹ neither a Grüneisen parameter nor a slope counts as a value, since a small error in the forces can change them much.", "In our tests, two codes' Grüneisen parameters differed by up to 0.15 for lines above 170 cm⁻¹, and mostly by up to 0.4 for those from 90 to 150, and none under 90 was compared. For a line near 90 cm⁻¹ that pressure softens fast, they were −5.9 and −4.4.", "Polar modes are taken at their transverse frequencies.", "The remaining notes are on the crystal's structure and ground state.", "r²SCAN puts Cu's and Ag's filled d levels too high, so such a compound's gap is typically 0.6 to 1.1 eV too narrow, and can close."], "values": {"highest_mode_slope_cm-1_per_GPa": 8.0, "highest_mode_gruneisen_parameter": 1.51, "least_gruneisen_parameter_of_modes_from_50_cm-1": -0.5, "modes": [{"frequency_cm-1": 42, "symmetry": "E", "allowed_in": "Raman and infrared", "gruneisen_parameter": null, "slope_cm-1_per_GPa": null, "kinetic_energy_and_motion": "Ag 52%, Cd 35%"}, {"frequency_cm-1": 56, "symmetry": "B2", "allowed_in": "Raman and infrared", "gruneisen_parameter": 0.9, "slope_cm-1_per_GPa": 0.8, "kinetic_energy_and_motion": "Ag 74%"}, {"frequency_cm-1": 62, "symmetry": "B1", "allowed_in": "Raman", "gruneisen_parameter": -0.5, "slope_cm-1_per_GPa": -0.4, "kinetic_energy_and_motion": "Cd 92%"}, {"frequency_cm-1": 88, "symmetry": "E", "allowed_in": "Raman and infrared", "gruneisen_parameter": 0.0, "slope_cm-1_per_GPa": 0.0, "kinetic_energy_and_motion": "Cd 70%, Ga 20%"}, {"frequency_cm-1": 137, "symmetry": "E", "allowed_in": "Raman and infrared", "gruneisen_parameter": 1.9, "slope_cm-1_per_GPa": 4.0, "kinetic_energy_and_motion": "Cd 28%, Ga 28%, Ag 25%"}, {"frequency_cm-1": 169, "symmetry": "B2", "allowed_in": "Raman and infrared", "gruneisen_parameter": 0.8, "slope_cm-1_per_GPa": 2.0, "kinetic_energy_and_motion": "Ga 46%, Cd 41%"}, {"frequency_cm-1": 210, "symmetry": "B2", "allowed_in": "Raman and infrared", "gruneisen_parameter": 1.55, "slope_cm-1_per_GPa": 5.1, "kinetic_energy_and_motion": "S 82%"}, {"frequency_cm-1": 240, "symmetry": "E", "allowed_in": "Raman and infrared", "gruneisen_parameter": 1.71, "slope_cm-1_per_GPa": 6.5, "kinetic_energy_and_motion": "S 77%"}, {"frequency_cm-1": 249, "symmetry": "A1", "allowed_in": "Raman", "gruneisen_parameter": 1.51, "slope_cm-1_per_GPa": 5.9, "kinetic_energy_and_motion": "S 100%"}, {"frequency_cm-1": 263, "symmetry": "E", "allowed_in": "Raman and infrared", "gruneisen_parameter": 1.54, "slope_cm-1_per_GPa": 6.3, "kinetic_energy_and_motion": "S 79%"}, {"frequency_cm-1": 274, "symmetry": "A2", "allowed_in": "neither Raman nor infrared", "gruneisen_parameter": 1.35, "slope_cm-1_per_GPa": 5.8, "kinetic_energy_and_motion": "S 100%"}, {"frequency_cm-1": 304, "symmetry": "B1", "allowed_in": "Raman", "gruneisen_parameter": 1.46, "slope_cm-1_per_GPa": 7.0, "kinetic_energy_and_motion": "S 92%"}, {"frequency_cm-1": 332, "symmetry": "B2", "allowed_in": "Raman and infrared", "gruneisen_parameter": 1.43, "slope_cm-1_per_GPa": 7.5, "kinetic_energy_and_motion": "S 78%, Ga 22%; stretches Ga–S"}, {"frequency_cm-1": 338, "symmetry": "A1", "allowed_in": "Raman", "gruneisen_parameter": 1.18, "slope_cm-1_per_GPa": 6.3, "kinetic_energy_and_motion": "S 100%; stretches Ga–S"}, {"frequency_cm-1": 338, "symmetry": "E", "allowed_in": "Raman and infrared", "gruneisen_parameter": 1.51, "slope_cm-1_per_GPa": 8.0, "kinetic_energy_and_motion": "S 78%, Ga 21%; stretches Ga–S"}], "bulk_modulus_GPa": 64, "percent_change_of_axes_for_1_percent_of_volume": {"a": 0.3, "c": 0.4}}, "structure": {"cell": {"a": 5.829, "c": 11.036}, "sites": [["Ag", "2a", 0, 0, 0], ["Cd", "4d", 0, 0.5, 0.25], ["Ga", "2b", 0, 0, 0.5], ["S", "8i", 0.2292, 0.2292, 0.3834]], "relaxed_in": "r²SCAN", "starting_structure": "a calculated one from the Alexandria database"}, "ground_state": {"method": "r²SCAN", "program": "dft", "energy_above_hull_meV_per_atom": 1, "magnetic_order": "none"}, "notes_on_the_results": {"notes": ["A separate calculation of its harmonic spectrum, by frozen waves, found no imaginary mode at its own wavevectors."]}, "run_times": {"this_property": ["r²SCAN relaxation in a fixed cell, 7 runs (8 atoms, 200 k-points): from 13 s (1 step) to 18 s (2 steps) on 4 vCPUs (AMD EPYC), summing to 1.9 min.", "r²SCAN DFPT Γ-point phonons with their ground state, 4 runs (8 atoms): from 18 s (147 k-points) to 45 s (432 k-points) on 16 vCPUs (AMD EPYC), summing to 2.3 min.", "Together these used 44 vCPU-minutes."]}}